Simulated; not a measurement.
{"formula": "MnGaIrO6", "space_group": "C2/c", "property": "band gap and magnetic moments under pressure", "method": {"name": "r²SCAN+U (U = 1.7 eV on Mn), from cells of slightly less and more volume with the shape and atoms relaxed, at 0 K", "program": "dft", "known_error": "In our tests of r²SCAN on nine mostly stiff crystals without moments, the gap's dE/d ln V was on average 1.0 eV from the measured one and its dE/dP 7 meV per GPa, though a soft crystal's error per GPa can be many times that, and those tests say nothing of a magnet's slopes."}, "notes": ["The remaining notes are on the crystal's structure and ground state.", "The ground state's band edges weren't searched for again with spin–orbit coupling, so its gap with that may be too wide. The ground state's two gaps alone don't show whether spin–orbit coupling has inverted the bands.", "The magnetic orders were compared without spin–orbit coupling, which is strong on Ir, and can change which is lowest.", "r²SCAN+U can choose the wrong magnetic order, or give one to a crystal that really has none.", "With a U, an order of the d orbitals can distort a crystal far more than it really does."], "caution": "Some of these results are doubtful; see the notes after them.", "structure": {"cell": {"a": 5.106, "b": 8.469, "c": 8.593, "beta": 93.52}, "sites": [["Mn", "4a", 0, 0, 0], ["Ga", "4e", 0, 0.3276, 0.25], ["Ir", "4e", 0, 0.6636, 0.25], ["O", "8f", 0.1385, 0.497, 0.6272], ["O", "8f", 0.1604, 0.1696, 0.6306], ["O", "8f", 0.1647, 0.1673, 0.1265]], "relaxed_in": "r²SCAN+U (U = 1.7 eV on Mn)", "starting_structure": "a calculated one from the Alexandria database"}, "values": {"gap_slope_with_pressure_meV_per_GPa": null, "gap_slope_with_log_volume_eV": null, "least_direct_gap_slope_with_log_volume_eV": null, "log_moment_slope_with_log_volume": 0.98, "hydrostatic_bulk_modulus_GPa": 133}, "ground_state": {"method": "r²SCAN+U", "program": "dft", "energy_above_hull_meV_per_atom": 135, "band_gap_eV": 0.16, "band_gap_with_spin_orbit_eV": 0.09, "magnetic_order": "antiferromagnetic"}, "notes_on_the_results": {"notes": ["With 1% less and more volume (steps of 0.01 in ln V), and the shape and atoms relaxed, in the same magnetic order, the pressure changes by +1.35 and −1.31 GPa, which is a bulk modulus of 133 GPa. Each 1% of volume changes a by 0.37%, b by 0.11% and c by 0.55%, and the angles too.", "The r²SCAN+U gap changes by −65 meV when squeezed and by +52 meV when stretched. Those make no single slope. The squeezed side alone gives a dE/d ln V of 6.51 eV and the stretched side 5.21, and neither counts as a result.", "The least direct gap changes by −70 meV when squeezed and by +57 meV when stretched. Those make no single slope. The squeezed side alone gives a dE/d ln V of 7.01 eV and the stretched side 5.72, and neither counts as a result.", "The integral of the spin density's size, which is 0.70 μB per atom, changes by −1.03% when squeezed and by +0.92% when stretched, so d ln m/d ln V is 0.98.", "Spin–orbit coupling may invert the bands, and these values, which leave it out, could then be far off.", "The remaining notes are on the crystal's structure and ground state.", "The crystal's relaxation began in space group P-31c with 18 atoms in the primitive cell, and didn't keep that symmetry.", "Against the structure on which the magnetic orders were first compared, the lowest one's relaxation strains the crystal by up to 5.6% and shifts atoms by up to 0.13 Å.", "The crystal has moments on Ir, which has no U, and in our tests on such compounds so narrow a gap in r²SCAN+U was typically a seventh of HSE06's."]}, "run_times": {"this_property": ["r²SCAN+U relaxation in a fixed cell, 7 runs (36 atoms, 108 k-points, spin-polarised): from 32 s (1 step) to 87 s (6 steps) on 16 vCPUs (AMD EPYC), summing to 7.2 min.", "r²SCAN+U single point with band energies, 3 runs (36 atoms, 108 k-points, spin-polarised): from 69 s to 80 s (both of those: bands at 140 k-points) on 16 vCPUs (AMD EPYC), summing to 3.7 min.", "Together these used 2.9 vCPU-hours."]}}